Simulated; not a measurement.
{"formula": "MgMnHfSe4", "space_group": "Imma", "property": "phonon spectrum", "method": {"name": "harmonic phonons by finite displacements in r²SCAN", "program": "The DFT code for the forces and phonopy 4.13 for the interpolation, with our own scripts for the force constants and sums", "known_error": "In our tests of r²SCAN on magnetic insulators, mostly with a U, the highest optical frequency at Γ, without any longitudinal shift, was typically 1% from the measured one and at worst 35% (17 crystals), and the entropy, which lacks the spins' part, up to 22% too low (4)."}, "notes": ["The force constants are from frozen waves at 5 distinct wavevectors, on a superlattice that is at least 15 Å across.", "The LO–TO splitting is from Born charges and ε∞ found by perturbation theory with PBEsol+U, on the crystal as relaxed in PBEsol+U, with a U of 3.9 eV on Mn, so the longitudinal modes and the highest frequency are less sure than the rest.", "The optical frequencies at Γ are without the shift of the longitudinal modes.", "The sums over the modes are given whether or not the crystal survives to each temperature, and leave out anharmonicity, thermal expansion and the spins' part.", "An instability between the calculated wavevectors could be missed, as could a weak one to a uniform strain.", "The Debye temperature is that of a Debye spectrum with the same mean frequency, and can lie far from the usual one, which rests on the sound waves.", "The dispersion's lines are in the reciprocal axes of the conventional cell, and run from Γ up to the wave that doubles the primitive cell. A point with * is interpolated, which is least sure for the lowest branches, and can make a real mode imaginary. At ζ = 0 the longitudinal modes have their shift for that direction.", "Wavevectors q are in the reciprocal axes of the conventional cell.", "The values leave out spin–orbit coupling.", "The remaining notes are on the crystal's structure and ground state.", "r²SCAN can choose the wrong magnetic order, or give one to a crystal that really has none."], "caution": "The crystal's structure or ground state is in some doubt; see the notes after the results.", "structure": {"cell": {"a": 7.786, "b": 7.83, "c": 11.307}, "sites": [["Mg", "4e", 0, 0.25, 0.641], ["Mn", "4c", 0.25, 0.25, 0.25], ["Hf", "4a", 0, 0, 0], ["Se", "8h", 0, 0.0191, 0.2349], ["Se", "8i", 0.2378, 0.25, 0.0025]], "relaxed_in": "r²SCAN", "starting_structure": "a calculated one from the Alexandria database"}, "values": {"has_imaginary_modes": false, "highest_frequency_cm-1": 313, "optical_frequencies_at_gamma_cm-1": [45, 48, 53, 57, 57, 62, 68, 76, 86, 94, 103, 104, 111, 115, 120, 139, 140, 144, 146, 148, 148, 148, 150, 164, 167, 172, 173, 187, 194, 201, 207, 221, 224, 229, 242, 268, 276, 295, 301], "highest_longitudinal_frequency_at_gamma_cm-1": 312, "frequencies_at_zone_boundary_cm-1": {"q = (1/2, 0, 1/2)": [28, 30, 46, 52, 57, 61, 62, 63, 75, 83, 87, 95, 100, 107, 108, 114, 115, 121, 121, 140, 140, 144, 149, 150, 162, 164, 164, 168, 171, 181, 184, 184, 186, 193, 213, 230, 239, 252, 271, 291, 294, 297], "q = (0, 0, 1)": [35, 46, 47, 49, 64, 66, 66, 79, 81, 83, 89, 90, 104, 109, 110, 113, 114, 114, 125, 137, 140, 144, 149, 150, 156, 168, 169, 171, 175, 180, 187, 190, 193, 198, 205, 214, 229, 230, 283, 290, 299, 300], "q = (0, 1/2, 1/2)": [37, 39, 44, 49, 49, 61, 68, 75, 79, 80, 86, 91, 106, 107, 111, 113, 122, 126, 136, 137, 144, 144, 150, 158, 161, 162, 166, 171, 174, 177, 178, 185, 193, 198, 216, 228, 229, 235, 273, 275, 300, 313], "q = (1/2, 1/2, 0)": [44, 44, 53, 53, 63, 63, 72, 72, 85, 85, 86, 86, 100, 100, 115, 115, 126, 126, 138, 138, 140, 140, 150, 150, 161, 161, 171, 171, 173, 173, 185, 185, 199, 199, 207, 207, 244, 244, 268, 268, 304, 304]}, "dispersion_cm-1": {"(ζ, 0, 0)": {"ζ = 0": [0, 0, 0, 45, 48, 54, 57, 59, 62, 68, 76, 86, 94, 103, 104, 115, 117, 120, 139, 140, 143, 146, 148, 148, 148, 151, 164, 167, 172, 184, 187, 199, 201, 207, 221, 224, 242, 268, 272, 276, 295, 301], "ζ = 1/2*": [26, 47, 48, 53, 54, 59, 62, 62, 77, 81, 84, 94, 102, 107, 107, 114, 115, 118, 122, 137, 141, 143, 152, 155, 161, 161, 167, 169, 169, 177, 185, 185, 185, 197, 216, 223, 242, 259, 271, 285, 292, 299], "ζ = 1": [35, 46, 47, 49, 64, 66, 66, 79, 81, 83, 89, 90, 104, 109, 110, 113, 114, 114, 125, 137, 140, 144, 149, 150, 156, 168, 169, 171, 175, 180, 187, 190, 193, 198, 205, 214, 229, 230, 283, 290, 299, 300]}, "(0, ζ, 0)": {"ζ = 0": [0, 0, 0, 45, 51, 53, 57, 62, 62, 68, 76, 86, 94, 103, 104, 111, 120, 139, 140, 140, 143, 148, 148, 148, 151, 164, 167, 172, 173, 185, 187, 194, 201, 210, 221, 224, 229, 242, 268, 276, 301, 312], "ζ = 1/2*": [30, 45, 48, 50, 52, 61, 70, 72, 78, 81, 83, 95, 99, 101, 113, 117, 119, 132, 134, 138, 146, 147, 150, 151, 163, 163, 166, 167, 173, 175, 180, 191, 198, 201, 211, 224, 229, 235, 273, 277, 300, 310], "ζ = 1": [35, 46, 47, 49, 64, 66, 66, 79, 81, 83, 89, 90, 104, 109, 110, 113, 114, 114, 125, 137, 140, 144, 149, 150, 156, 168, 169, 171, 175, 180, 187, 190, 193, 198, 205, 214, 229, 230, 283, 290, 299, 300]}, "(0, 0, ζ)": {"ζ = 0": [0, 0, 0, 45, 48, 53, 57, 57, 62, 68, 76, 86, 94, 103, 104, 111, 115, 138, 139, 140, 143, 146, 148, 148, 148, 151, 164, 172, 173, 187, 193, 194, 204, 207, 221, 225, 229, 242, 276, 295, 298, 301], "ζ = 1/2*": [28, 30, 46, 47, 51, 53, 62, 69, 72, 73, 87, 96, 97, 97, 107, 110, 115, 128, 132, 139, 142, 143, 144, 152, 156, 157, 170, 173, 174, 183, 186, 191, 196, 201, 213, 226, 229, 237, 278, 294, 298, 301], "ζ = 1": [35, 46, 47, 49, 64, 66, 66, 79, 81, 83, 89, 90, 104, 109, 110, 113, 114, 114, 125, 137, 140, 144, 149, 150, 156, 168, 169, 171, 175, 180, 187, 190, 193, 198, 205, 214, 229, 230, 283, 290, 299, 300]}}, "density_of_states": {"bin_width_cm-1": 20, "percent_of_modes": [0, 3, 10, 9, 9, 9, 8, 11, 12, 9, 4, 4, 2, 4, 3, 3]}, "mean_frequency_cm-1": 146, "mean_frequency_by_element_cm-1": {"Mg": 236, "Mn": 126, "Hf": 97, "Se": 140}, "debye_temperature_of_the_mean_frequency_K": 280, "widest_gap_cm-1": 0, "zero_point_energy_meV_per_atom": 27.1, "vibrational_free_energy_meV_per_atom": {"50 K": 26, "100 K": 21, "200 K": -2, "298 K": -36, "600 K": -184, "1000 K": -440}, "vibrational_entropy_J_per_K_mol_atoms": {"50 K": 5.4, "100 K": 14.6, "200 K": 28.6, "298 K": 37.9, "600 K": 54.8, "1000 K": 67.5}, "isochoric_heat_capacity_J_per_K_mol_atoms": {"50 K": 9.2, "100 K": 17.3, "200 K": 22.4, "298 K": 23.7, "600 K": 24.6, "1000 K": 24.8}, "isochoric_specific_heat_at_298_K_J_per_g_K": 0.29, "mean_on_site_force_constant_N_per_m": {"Mg": 87, "Mn": 62, "Hf": 138, "Se": 107}, "rms_displacement_along_one_axis_at_298_K_Å": {"Mg": 0.116, "Mn": 0.136, "Hf": 0.11, "Se": 0.105}, "rms_displacement_along_one_axis_at_0_K_Å": {"Mg": 0.06, "Mn": 0.056, "Hf": 0.037, "Se": 0.044}, "rms_displacement_by_axis_at_298_K_Å": {"Mg": {"a": 0.125, "b": 0.109, "c": 0.114}, "Mn": {"a": 0.124, "b": 0.127, "c": 0.154}, "Hf": {"a": 0.119, "b": 0.103, "c": 0.108}, "Se": {"a": 0.107, "b": 0.102, "c": 0.107}}}, "ground_state": {"method": "r²SCAN", "program": "dft", "energy_above_hull_meV_per_atom": 58, "magnetic_order": "antiferromagnetic"}, "notes_on_the_results": {"notes": ["The zone's boundary is listed only where a wave doubles the cell. The softest mode there has 58% of its kinetic energy on Hf and 38% on Se, and moves the atoms mostly along b. Hf moves furthest.", "The spectrum has no gap wider than 6 cm⁻¹.", "The forces are those of its calculated antiferromagnetic order at 0 K.", "The remaining notes are on the crystal's structure and ground state.", "Without a U, the gap in r²SCAN of a compound with moments on an open d shell can be several times too narrow."]}, "run_times": {"this_property": ["r²SCAN single point, 65 runs (spin-polarised): from 1.7 min (28 atoms, 108 k-points) to 9.9 min (56 atoms, 54 k-points) on 16 vCPUs, summing to 5.6 h.", "PBEsol+U single point, 2 runs (28 atoms, 18 k-points, spin-polarised): 39 to 48 s each on 4 vCPUs.", "PBEsol+U single point, 2 runs (28 atoms, spin-polarised): 26 s (72 k-points) and 27 s (64 k-points) on 16 vCPUs (AMD EPYC).", "PBEsol+U search for the lowest filling of the orbitals (28 atoms, 4 k-points, spin-polarised, light settings): 44 s on 4 vCPUs (Intel Xeon).", "PBEsol+U relaxation (28 atoms, 36 k-points, spin-polarised, 5 steps): 38 s on 16 vCPUs (AMD EPYC).", "PBEsol+U single point with band energies, 2 runs (28 atoms, 72 k-points, spin-polarised): 37 s (bands at 4 k-points) and 49 s (bands at 72 k-points) on 16 vCPUs.", "PBEsol+U DFPT permittivity and Born charges with their ground state (28 atoms, 72 k-points, further k-points of its own for the field's response, spin-polarised): 11 min on 16 vCPUs (AMD EPYC).", "phonopy, phonon spectrum and thermal properties from given force constants (14 atoms): 5 s on 4 vCPUs (AMD EPYC).", "phonopy, phonon density of states from given force constants (14 atoms): 3 s on 4 vCPUs (AMD EPYC).", "phonopy, phonon dispersion from given force constants (14 atoms): 2 s on 4 vCPUs (AMD EPYC).", "Together these used 93 vCPU-hours."]}}